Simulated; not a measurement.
{"formula": "TaB2", "space_group": "P6/mmm", "property": "dilute substitutional solute", "of": {"solute": "Al"}, "method": {"name": "r²SCAN supercell, relaxed in a fixed cell and corrected for its strain", "program": "dft", "known_error": "In pure non-magnetic metals, plain r²SCAN missed 22 measured heats of solution by 0.13 eV on average and up to 0.5, 32 changes of volume by 0.6 Å³ and up to 3.8, with transition metals' the worst, and 18 bindings with a vacancy by 0.07 eV and up to 0.2, and all three heats at saturation were 0.3 to 0.7 eV too high; no compound was checked."}, "notes": ["One atom of Al took the place of one of Ta or B in a supercell of 81 atoms that repeats every 9.3 Å, and the atoms were relaxed in the fixed cell. Each of two unlike sites was calculated.", "No site between the atoms was calculated. Each relaxation kept its starting symmetry, so a lower form with less would have been missed. Zero-point motion and the entropy of vibrations are left out.", "The values leave out spin–orbit coupling."], "structure": {"cell": {"a": 3.09, "c": 3.306}, "sites": [["Ta", "1a", 0, 0, 0], ["B", "2d", "1/3", "2/3", 0.5]], "relaxed_in": "r²SCAN", "starting_structure": "a measured one from the Crystallography Open Database"}, "values": {"replaces": "Ta", "heat_of_solution_from_its_element_eV": 0.73, "chemical_potential_of_the_replaced_atom_for_that_heat_from_its_element_eV": -1.32, "heat_of_solution_at_saturation_eV": 0.78, "change_of_volume_Å3_per_solute_atom": -1.9, "strongest_binding_with_a_neighbouring_vacancy_eV": -0.09, "that_vacancy_is_of": "Ta"}, "ground_state": {"method": "r²SCAN", "program": "dft", "energy_above_hull_meV_per_atom": 65, "magnetic_order": "none"}, "notes_on_the_results": {"notes": ["Its heat of solution on Ta is 0.73 eV, counted from fcc Al (space group Fm-3m). That is for the growth of the host that favours the solute most, with a chemical potential, counted from the element at 0 K, of −1.32 eV for Ta, in equilibrium with solid Ta₅B₁₂ from our own calculations. It would be 3.57 eV on B, in the growth that favours each. At saturation the heat on Ta is 0.78 eV, with chemical potentials, counted from the elements at 0 K, of −0.05 eV for Al and −1.32 eV for Ta, in equilibrium with solid Ta₅B₁₂ from our own calculations and solid TaAl₃ from the Materials Project. That heat depends on how stable solid Ta₅B₁₂ really is, for which only a predicted structure was used. The higher that is, the less dissolves. The host lies 65 meV per atom above its competing phases, which set the chemical potentials. Its own atoms' are on average that much higher, and one element's may be several times that, which would shift the heats.", "Relaxing moves the nearest atoms: 12 B by 0.03 Å inwards on average. By the cell's stress and the host's bulk modulus, each atom of Al would shrink the crystal by 1.9 Å³, or 21% of a mean atom's volume. No moment was put on the solute.", "Its binding energy with a vacancy of Ta at 3.09 Å is −0.09 eV, so they repel. There the Al, which is on Ta, moves 0.18 Å towards the empty site. With other neighbours it is −0.14 eV for B at 2.43 Å and −0.22 eV for Ta at 3.31 Å. Each is counted from the solute and the vacancy in cells of their own, with every cell corrected for its strain. A lone vacancy takes −1.26 eV on Ta and −1.06 eV on B, in the growth for which the heat of solution is given."]}, "run_times": {"this_property": ["Choice of a supercell: 3 s on 16 vCPUs (AMD EPYC).", "r²SCAN single point, 3 runs (3 atoms, 7,938 k-points): 9 to 10 s each on 4 vCPUs, summing to 29 s.", "r²SCAN single point, 14 runs: from 23 s (81 atoms, 3×3×3 k-mesh, spin-polarised) to 4.4 min (80 atoms, 294 k-points) on 16 vCPUs (AMD EPYC), summing to 20 min.", "r²SCAN relaxation in a fixed cell, 14 runs (3×3×3 k-mesh): from 18 s (81 atoms, 5 steps) to 54 s (80 atoms, 5 steps) on 16 vCPUs (AMD EPYC), summing to 7.9 min.", "Together these used 7.5 vCPU-hours.", "Its runs, timed or not, include those on the perfect crystal, but not any shared ones behind its elements' energies and its competing phases."]}}